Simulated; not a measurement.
{"material": "amorphous SiO₂/largely crystalline HfO₂ with an oxide layer of 75% Pr and 25% Sc", "family": "dipole layers between amorphous silica and largely crystalline hafnia", "design": {"dopant": "Pr", "codopant": "Sc", "share": 25}, "added_cations_1e14_per_cm2": {"Pr": 5.44, "Sc": 1.81}, "method": "Learned potentials made this structure. NEP89 quenched the two films, and PET-MAD relaxed them, and then, with every mass set to 25 u, melted the middle of the stack at 5000 K, held it at 3200 K for 4.5 ps, cooled it to 1400 K in 9 ps and then to 100 K, and relaxed it. r²SCAN in our DFT code at 500 eV (PAW, Γ point, dipole correction) then relaxed it for up to 12 steps, towards 0.12 eV/Å. Atoms tagged 0 stayed where the potentials put them, and those tagged 2 moved as one body. The undoped stacks' and crystalline oxides' values were calculated beforehand in our DFT code, with the same PAW files. A threshold shift is the vacuum step of a blank, which is the same stack with a layer of HfO₂, less this stack's. The learned potential is poor for open 4f shells, so it melted La in place of Pr, and only the DFT relaxation tells the two apart. There Pr is trivalent, with its 4f electrons held in the core, so their levels are left out of the gap.", "check_against_measurements": "This method missed its check: for six elements, differences between mean shifts were 0.32 V off, where 0.25 was allowed and predicting no change gives 0.44. That supports a large change's direction, and not its size. The other quantities are unchecked. No measured shift was compared for Pr. Measured with Sc alone, in other stacks: −0.05 V for a whole film of its oxide, with fixed charge taken out (Adachi et al., ECS Transactions 11(4), 157, 2007).", "limits": "There is no silicon channel, gate metal or fixed charge, and the layer was put at the interface by hand. The potentials have no explicit long-range electrostatics. PET-MAD's energies favour large dipoles more than r²SCAN's do, so it probably exaggerates differences between layers. The slab's free faces can set its gap. The melt's height is fixed by an assumed volume for each oxide, which the added thickness mostly repeats.", "note": "This is one small glass. Its step scatters from glass to glass by 0.6 to 1.2 V, depending on the layer, so only the mean of many is a prediction. A state's shares are as our DFT code divides it among the atoms, and another division would give other shares.", "caution": "Some of these results are doubtful; see the notes after them.", "zero_of_the_shifts": "The blank only adds HfO₂ to HfO₂, which should shift nothing, yet its vacuum step lies 0.26 ± 0.05 V from that of the stack with no layer, for an unknown cause. So the zero of these shifts is unsure by about that much, and those from the blank were mostly more negative than the measured ones.", "threshold_shift_of_all_cells_V": {"mean": -0.651, "standard_error": 0.072, "cells": 128, "mean_from_the_stack_with_no_layer": -0.387}, "r2SCAN": {"vacuum_step_hafnia_less_silica_eV": -0.81, "slab_gap_eV": 4.246, "highest_filled_state_shares": {"O": 0.95, "Si": 0.0, "Hf": 0.0, "Pr": 0.04, "Sc": 0.01}, "lowest_empty_state_shares": {"O": 0.39, "Si": 0.0, "Hf": 0.61, "Pr": 0.0, "Sc": 0.0}, "threshold_shift_V": 0.042, "largest_force_left_eV_per_angstrom": 0.05, "dopants": {"Pr": {"effective_coordination_number": 5.16, "oxygen_bond_angstrom": 2.4, "share_of_its_oxygens_on_Si": 0.54, "share_of_its_oxygens_on_Hf": 0.42}, "Sc": {"effective_coordination_number": 5.52, "oxygen_bond_angstrom": 2.143, "share_of_its_oxygens_on_Si": 0.36, "share_of_its_oxygens_on_Hf": 0.64}}, "Si_O_Si_bridges": 42, "oxygens_on_one_Si": 12, "O_O_bonds": 0}, "structure_from_the_learned_potentials": {"cell_angstrom": [10.5, 10.5, 29.0], "elements": "O Si Si O O Si Si O O Si O O O O O O Si Si O O O O O Si O O O O O Si O O Si Si Si O O O O O Si O Si O O Si O Si O O O O O O Si Si Si O Si O Si O O O O O Si Si Si O O O O O Hf O O O O O Hf O Hf O Hf O O O O Hf O O O O O Hf O Hf Hf O Hf O O Hf Hf O O O O Hf O O Hf O O Hf Hf O Hf Hf O Hf Hf O O O Hf O O O O Hf O Hf O O Hf Hf O O O O O O O O Pr O O O O O Pr O O Sc Pr Sc O O Pr Pr Pr O", "tags": "10001001011011011111001100001111101001110010110010011001110010110010011122221221212122121122222112222121121211221221121211111121211221122211111111111111111111111111", "positions_angstrom": [[0.47, 3.845, 10.476], [0.858, 0.258, 6.497], [0.683, 7.931, 6.149], [0.767, 7.976, 7.779], [3.859, 4.315, 14.135], [5.648, 7.048, 6.404], [1.409, 3.101, 6.562], [9.705, 8.604, 15.437], [6.904, 7.275, 5.351], [3.439, 1.256, 11.548], [1.332, 8.242, 11.944], [8.52, 2.298, 8.025], [4.298, 2.573, 12.16], [6.425, 10.449, 11.935], [2.857, 6.079, 7.869], [4.343, 0.525, 10.404], [5.217, 6.48, 11.196], [4.949, 3.799, 13.085], [9.425, 7.287, 11.115], [2.327, 8.832, 9.677], [10.346, 3.455, 6.304], [1.143, 9.414, 5.615], [3.152, 0.253, 12.754], [10.252, 8.589, 11.488], [4.306, 6.373, 5.748], [8.108, 4.556, 6.803], [7.948, 8.412, 7.436], [8.141, 2.042, 5.551], [9.654, 9.215, 12.835], [7.662, 2.574, 9.376], [8.556, 4.964, 11.397], [2.203, 6.348, 10.442], [8.665, 8.934, 14.166], [8.178, 8.204, 5.815], [5.934, 0.193, 10.442], [1.36, 10.481, 8.02], [1.685, 6.778, 5.621], [2.13, 1.838, 10.708], [6.303, 9.442, 9.429], [4.082, 7.67, 11.634], [8.206, 0.493, 6.105], [6.148, 6.028, 7.552], [9.582, 3.688, 11.389], [6.993, 0.261, 7.2], [7.043, 7.973, 16.583], [2.582, 7.857, 10.923], [1.627, 2.932, 8.149], [8.802, 3.104, 6.628], [10.323, 9.406, 10.065], [5.395, 8.51, 7.133], [6.852, 3.969, 9.054], [8.703, 2.567, 10.623], [4.698, 6.059, 9.733], [9.749, 0.4, 6.619], [2.838, 5.842, 6.275], [1.756, 3.096, 9.763], [8.216, 6.344, 10.658], [6.76, 6.956, 11.081], [6.639, 9.308, 7.868], [1.596, 1.596, 5.929], [1.366, 1.649, 15.501], [2.412, 4.269, 5.989], [7.993, 10.332, 14.629], [6.587, 1.474, 9.706], [9.667, 7.594, 5.626], [8.064, 9.692, 5.11], [3.196, 5.606, 9.37], [0.899, 9.18, 8.87], [7.376, 5.182, 8.12], [8.315, 6.116, 9.054], [0.726, 1.413, 16.978], [3.052, 4.074, 9.802], [4.599, 6.691, 22.078], [4.269, 8.44, 23.889], [3.121, 10.19, 23.463], [7.078, 4.941, 23.843], [2.37, 8.72, 16.613], [9.522, 8.443, 23.886], [7.121, 10.194, 21.884], [0.147, 1.398, 20.244], [0.457, 1.441, 22.357], [1.927, 6.697, 14.437], [5.714, 4.94, 22.365], [8.148, 8.495, 19.971], [3.124, 3.19, 23.461], [1.826, 4.946, 23.839], [7.779, 10.16, 18.052], [7.127, 6.685, 21.882], [10.05, 5.034, 20.34], [9.202, 10.193, 19.721], [4.597, 3.191, 22.07], [4.595, 10.193, 22.079], [9.848, 6.694, 22.074], [1.824, 1.441, 23.829], [9.522, 4.946, 23.89], [4.013, 10.24, 19.94], [4.565, 9.185, 15.017], [8.377, 6.691, 23.466], [5.712, 1.443, 22.368], [9.52, 1.436, 23.885], [8.375, 3.192, 23.472], [10.382, 9.86, 18.143], [1.871, 3.195, 21.877], [4.315, 3.035, 19.759], [6.441, 5.018, 18.04], [7.127, 3.191, 21.885], [5.07, 9.7, 18.272], [9.847, 3.195, 22.081], [8.32, 1.905, 16.519], [1.548, 1.778, 18.804], [9.841, 10.191, 22.068], [7.08, 8.44, 23.835], [1.492, 8.468, 18.396], [1.871, 10.188, 21.876], [1.876, 6.69, 21.877], [9.302, 3.163, 19.868], [9.421, 6.866, 19.83], [4.266, 1.445, 23.889], [6.67, 8.414, 18.516], [3.124, 6.69, 23.464], [5.22, 6.742, 18.185], [6.936, 1.635, 17.952], [4.001, 6.805, 19.805], [10.394, 7.026, 17.996], [2.764, 3.359, 18.49], [5.4, 8.359, 20.293], [0.462, 4.945, 22.362], [2.656, 0.057, 18.332], [1.828, 8.443, 23.834], [5.513, 1.367, 20.086], [0.203, 8.428, 20.242], [8.375, 10.19, 23.465], [7.078, 1.445, 23.844], [3.977, 10.252, 16.641], [8.203, 1.445, 19.684], [4.268, 4.936, 23.884], [0.461, 8.444, 22.358], [5.71, 8.442, 22.365], [9.975, 3.529, 12.931], [9.752, 5.311, 15.813], [7.882, 6.449, 18.527], [0.15, 3.332, 18.481], [6.881, 5.217, 16.135], [5.035, 4.953, 20.171], [5.6, 0.99, 16.466], [2.861, 1.001, 15.499], [8.471, 3.633, 14.907], [7.68, 7.664, 13.99], [6.318, 3.178, 13.705], [5.221, 5.238, 12.235], [2.9, 8.546, 19.904], [5.461, 3.197, 18.095], [5.702, 7.112, 15.036], [3.039, 1.515, 20.277], [2.416, 6.476, 18.615], [8.866, 6.929, 16.501], [5.781, 0.66, 13.973], [9.495, 0.177, 16.332], [1.285, 3.246, 15.218], [0.367, 0.606, 14.73], [1.707, 4.814, 13.485], [1.228, 4.944, 17.221], [1.882, 9.05, 14.331], [7.855, 3.707, 18.613]]}, "structure_after_r2SCAN": {"cell_angstrom": [10.5, 10.5, 29.0], "elements": "O Si Si O O Si Si O O Si O O O O O O Si Si O O O O O Si O O O O O Si O O Si Si Si O O O O O Si O Si O O Si O Si O O O O O O Si Si Si O Si O Si O O O O O Si Si Si O O O O O Hf O O O O O Hf O Hf O Hf O O O O Hf O O O O O Hf O Hf Hf O Hf O O Hf Hf O O O O Hf O O Hf O O Hf Hf O Hf Hf O Hf Hf O O O Hf O O O O Hf O Hf O O Hf Hf O O O O O O O O Pr O O O O O Pr O O Sc Pr Sc O O Pr Pr Pr O", "tags": "10001001011011011111001100001111101001110010110010011001110010110010011122221221212122121122222112222121121211221221121211111121211221122211111111111111111111111111", "positions_angstrom": [[0.437, 3.922, 10.424], [0.858, 0.258, 6.497], [0.683, 7.931, 6.149], [0.767, 7.976, 7.779], [3.582, 4.5, 13.693], [5.648, 7.048, 6.404], [1.409, 3.101, 6.562], [9.731, 9.06, 15.268], [6.904, 7.275, 5.351], [3.362, 1.216, 11.47], [1.274, 8.192, 11.974], [8.52, 2.298, 8.025], [4.313, 2.435, 12.167], [6.354, 10.426, 11.931], [2.857, 6.079, 7.869], [4.305, 0.503, 10.348], [5.201, 6.537, 11.117], [4.799, 3.881, 12.89], [9.385, 7.323, 11.18], [2.304, 8.846, 9.71], [10.346, 3.455, 6.304], [1.143, 9.414, 5.615], [2.852, 0.162, 12.541], [10.231, 8.639, 11.453], [4.306, 6.373, 5.748], [8.108, 4.556, 6.803], [7.948, 8.412, 7.436], [8.141, 2.042, 5.551], [9.688, 9.477, 12.695], [7.654, 2.57, 9.379], [8.476, 5.0, 11.335], [2.19, 6.377, 10.473], [8.674, 9.313, 14.016], [8.178, 8.204, 5.815], [5.902, 0.187, 10.44], [1.36, 10.481, 8.02], [1.685, 6.778, 5.621], [2.1, 1.895, 10.654], [6.303, 9.447, 9.423], [4.062, 7.679, 11.67], [8.206, 0.493, 6.105], [6.148, 6.028, 7.552], [9.552, 3.759, 11.345], [6.993, 0.261, 7.2], [7.05, 8.609, 16.385], [2.565, 7.892, 10.966], [1.627, 2.932, 8.149], [8.802, 3.104, 6.628], [10.294, 9.409, 10.021], [5.395, 8.51, 7.133], [6.852, 3.969, 9.054], [8.698, 2.59, 10.628], [4.657, 6.238, 9.638], [9.749, 0.4, 6.619], [2.838, 5.842, 6.275], [1.74, 3.164, 9.747], [8.179, 6.406, 10.638], [6.737, 7.039, 11.058], [6.639, 9.308, 7.868], [1.596, 1.596, 5.929], [1.259, 2.144, 15.269], [2.412, 4.269, 5.989], [8.025, 10.732, 14.42], [6.58, 1.474, 9.72], [9.667, 7.594, 5.626], [8.064, 9.692, 5.11], [3.182, 5.663, 9.374], [0.899, 9.18, 8.87], [7.376, 5.182, 8.12], [8.301, 6.155, 9.038], [0.63, 1.909, 16.75], [3.051, 4.129, 9.798], [4.51, 7.32, 21.808], [4.18, 9.069, 23.618], [3.032, 10.82, 23.193], [6.989, 5.57, 23.572], [2.283, 9.316, 16.419], [9.433, 9.073, 23.616], [7.032, 10.823, 21.613], [0.085, 2.025, 19.963], [0.368, 2.07, 22.086], [1.788, 6.897, 14.722], [5.624, 5.569, 22.094], [8.073, 9.101, 19.742], [3.034, 3.819, 23.19], [1.737, 5.575, 23.569], [7.649, 10.782, 17.867], [7.038, 7.314, 21.611], [9.964, 5.642, 20.083], [9.109, 10.805, 19.49], [4.508, 3.82, 21.8], [4.506, 10.823, 21.808], [9.759, 7.323, 21.803], [1.735, 2.07, 23.559], [9.432, 5.575, 23.619], [3.902, 10.874, 19.687], [4.531, 9.716, 14.883], [8.288, 7.32, 23.196], [5.623, 2.072, 22.097], [9.43, 2.066, 23.614], [8.286, 3.821, 23.201], [10.233, 10.39, 17.894], [1.782, 3.824, 21.606], [4.216, 3.67, 19.489], [6.328, 5.614, 17.835], [7.038, 3.82, 21.614], [4.956, 10.274, 18.043], [9.758, 3.824, 21.81], [8.215, 2.423, 16.266], [1.47, 2.455, 18.522], [9.752, 10.82, 21.798], [6.991, 9.07, 23.564], [1.398, 9.058, 18.19], [1.782, 10.817, 21.605], [1.787, 7.32, 21.606], [9.257, 3.788, 19.558], [9.335, 7.468, 19.582], [4.177, 2.074, 23.618], [6.595, 9.038, 18.296], [3.034, 7.319, 23.194], [5.127, 7.367, 17.876], [6.832, 2.242, 17.758], [3.928, 7.437, 19.526], [10.312, 7.582, 17.763], [2.696, 4.027, 18.214], [5.327, 8.959, 20.039], [0.373, 5.574, 22.091], [2.55, 0.678, 18.101], [1.739, 9.072, 23.563], [5.426, 1.99, 19.795], [0.122, 9.041, 19.993], [8.286, 10.819, 23.195], [6.988, 2.074, 23.573], [3.862, 10.842, 16.422], [8.14, 2.072, 19.443], [4.179, 5.566, 23.613], [0.372, 9.074, 22.088], [5.62, 9.071, 22.094], [9.935, 3.729, 12.892], [9.628, 5.822, 15.575], [7.773, 7.026, 18.33], [0.074, 3.954, 18.16], [6.77, 5.784, 15.918], [4.982, 5.586, 19.881], [5.5, 1.554, 16.273], [2.758, 1.521, 15.205], [8.322, 4.152, 14.755], [7.719, 8.024, 13.882], [6.162, 3.438, 13.662], [5.233, 5.156, 11.921], [2.822, 9.163, 19.678], [5.358, 3.806, 17.832], [5.666, 7.691, 14.911], [2.947, 2.165, 20.007], [2.347, 7.12, 18.356], [8.782, 7.423, 16.302], [5.901, 1.03, 13.907], [9.414, 0.704, 16.132], [1.175, 3.748, 15.057], [0.278, 1.076, 14.508], [1.491, 5.226, 13.326], [1.228, 5.656, 16.835], [1.657, 9.466, 14.231], [7.761, 4.294, 18.336]]}, "notes_on_the_results": {"known_limit": "Where our DFT code holds a lanthanide's 4f shell in the core, it uses pslibrary's PAW files with an added f projector. That projector was set by agreement with VASP, so a repeat in VASP isn't wholly independent. "}, "run_times": ["melt and quench of 2 cells with the learned potential PET-MAD, 64 runs (164 atoms): 2,229 to 6,141 s each on 4 vCPUs (AMD EPYC, Intel Xeon).", "r²SCAN relaxation in our DFT code, 128 runs (164 atoms): 141 to 1,591 s each on 16 vCPUs (AMD EPYC, Intel Xeon).", "HSE06 single point in our DFT code, 4 runs (164 atoms): 401 to 1,098 s each on 16 vCPUs (AMD EPYC, Intel Xeon)."]}